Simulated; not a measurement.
{"formula": "Y2Si2O7", "space_group": "Pnma", "property": "surface energy and band edges", "of": {"face": "(1 0 0)", "termination": "2 O, with Si at 0.70 Å beneath it as cut"}, "method": {"name": "r²SCAN on a slab, with HSE06 for the band edges that are marked so", "program": "dft", "known_error": "In our tests on ten faces, ionisation energies were on average 0.4 eV off in HSE06 and 0.8 in r²SCAN, and up to 1.1 and 1.7 too low (MgO), and seven faces' affinities 0.3 and 0.4 eV off on average, and up to 0.9 and 1.2; the surface energy is untested."}, "notes": ["The band edges are the crystal's own, and leave out the face's states in the gap.", "The cut breaks 9.7 Y–O (2.22 Å) bonds per nm², for the two new faces together.", "The slab is bare and stoichiometric. A learned potential (PET-OMat) chose its cut and starting positions, from which r²SCAN relaxed it, with its middle held. A reconstruction may have been missed.", "The remaining notes are on the crystal's structure and ground state.", "The gap in r²SCAN is typically 20 to 30% too narrow, by our tests."], "caution": "The crystal's structure or ground state is in some doubt; see the notes after the results.", "structure": {"cell": {"a": 13.68, "b": 8.154, "c": 5.032}, "sites": [["Y", "8d", 0.1255, 0.0096, 0.1605], ["Si", "4c", 0.1812, 0.25, 0.6222], ["Si", "4c", 0.4595, 0.25, 0.1246], ["O", "4c", 0.0797, 0.25, 0.4391], ["O", "4c", 0.1552, 0.25, 0.9336], ["O", "4c", 0.3995, 0.25, 0.8482], ["O", "8d", 0.0476, 0.5812, 0.7913], ["O", "8d", 0.2328, 0.0858, 0.5115]], "relaxed_in": "r²SCAN", "starting_structure": "a calculated one from the Materials Project", "slab": {"atoms": 88, "thickness_A": 27.4, "surface_cell": {"a": 5.03, "b": 8.15, "gamma": 90.0}}}, "values": {"surface_energy_J_per_m2": 1.07, "ionisation_energy_eV": 8.33, "electron_affinity_eV": 2.38, "ionisation_energy_hse06_eV": 9.15, "electron_affinity_hse06_eV": 2.13, "gap_at_face_eV": 4.92, "filled_surface_states_above_valence_top_eV": 0.83, "empty_surface_states_below_conduction_bottom_eV": 0.2, "tensile_surface_stress_averaged_over_directions_N_per_m": 1.4, "outer_atoms_move_out_from_slab_middle_A": {"O": -0.12}}, "ground_state": {"method": "r²SCAN", "program": "dft", "energy_above_hull_meV_per_atom": 5, "magnetic_order": "none"}, "notes_on_the_results": {"notes": ["The remaining notes are on the crystal's structure and ground state.", "The crystal lies 5 meV per atom above another structure of this formula, a measured one (COD 2013549) in space group C2/m."]}, "run_times": {"this_property": ["The learned potential PET-OMat, first guess at the structure, which DFT may not use (44 atoms): 21 s on 4 vCPUs (AMD EPYC).", "The learned potential PET-OMat, screening and relaxations of candidate slabs, 4 runs: from 2.0 min (at most 128 atoms, 1 face) to 11 min (at most 200 atoms, 8 faces) on 16 vCPUs (Intel Xeon), summing to 19 min.", "r²SCAN relaxation in a fixed cell, 6 runs (cell with vacuum): from 14 s (44 atoms, 8 k-points, 6 steps) to 77 s (132 atoms, 4 k-points, 7 steps) on 16 vCPUs, summing to 4.7 min.", "r²SCAN single point, 5 runs (44 atoms): from 21 s (20 k-points) to 41 s (12 k-points, cell with vacuum) on 4 vCPUs (Intel Xeon), summing to 2.6 min.", "r²SCAN single point, 7 runs (cell with vacuum): from 11 s (88 atoms, 3 k-points) to 1.9 min (132 atoms, 4 k-points) on 16 vCPUs (Intel Xeon), summing to 5.1 min.", "r²SCAN single point with band energies, 3 runs (cell with vacuum): from 98 s (88 atoms, 12 k-points, bands at 22 k-points) to 2.1 min (132 atoms, 4 k-points, bands at 13 k-points) on 16 vCPUs (Intel Xeon), summing to 5.8 min.", "r²SCAN single point with band energies (44 atoms, 18 k-points, bands at 1 k-point): 28 s on 4 vCPUs (Intel Xeon).", "HSE06 single point with band energies (44 atoms, 18 k-points, bands at 1 k-point): 32 s on 32 vCPUs (AMD EPYC).", "HSE06 single point, 3 runs (cell with vacuum): from 38 s to 3.5 min (both of those: 88 atoms, 3 k-points) on 16 vCPUs, summing to 5.3 min.", "Together these used 11 vCPU-hours.", "These runs were for 3 cuts of its faces together."]}}